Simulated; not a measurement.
{"formula": "Mg6RhAg3", "space_group": "P2_1/m", "property": "relaxed structure and formation energy", "method": {"name": "r²SCAN", "program": "dft", "known_error": "On alloys and other crystals with few anions or none in our tests, it missed measured formation enthalpies by 0.05 eV per atom and volumes by 1.5% on average. Its competing phases and elements may have used any of our builds. Put on one zero, their energies agreed within 0.13 meV per atom in nine of ten, but about one magnetic run in fifty ended in another state."}, "notes": ["A learned potential took the relaxation's first steps, and DFT finished it. No distortion of lower symmetry was looked for, except any that an order of spins or orbitals brings, so the crystal may be unstable against one.", "The hull is built from a list of measured and predicted phases of these elements, in the same method. Most of those were relaxed by a learned potential and then loosely by DFT, which in a few left the potential's cell as it was.", "In our tests the cohesive energies of 22 transition metals missed by 0.4 eV per atom on average, and a compound carries its elements' errors in proportion.", "The states at the Fermi level are averaged over about 0.1 eV.", "A label such as Mg1 counts that element's sites, in the structure's order.", "The formation energy is relative to hcp Mg, fcc Rh and fcc Ag.", "Our list of phases has no other structure of this formula, so none was compared."], "values": {"formation_energy_eV_per_atom": -0.238, "energy_above_hull_meV_per_atom": 26, "cohesive_energy_eV_per_atom": 2.67, "band_gap_eV": 0.0, "states_at_fermi_level_per_eV_per_atom": 0.32, "unenhanced_sommerfeld_coefficient_mJ_per_K2_per_mol_of_atoms": 0.75, "density_g_per_cm3": 5.32, "volume_Å3_per_atom": 17.88, "magnetic_order": "none", "dimensions_of_bonding": 3, "is_polar": false, "nearest_neighbours_Å": {"Mg–Rh": 2.66, "Mg–Ag": 2.74, "Mg–Mg": 2.88}, "neighbours": {"Mg1": "7 Ag at 2.81 to 2.90 Å and 7 Mg at 3.02 to 3.45 Å", "Mg2 and Mg5": "3 Rh at 2.75 to 2.78 Å, 4 Ag at 2.77 to 3.19 Å and 7 Mg at 2.88 to 3.39 Å", "Mg3": "8 Mg at 2.88 to 3.02 Å, 2 Rh at 3.17 Å and 4 Ag (2 at 3.23, 1 at 3.26 and 1 at 3.30 Å)", "Mg4": "1 Rh at 2.66 Å, 4 Ag (1 at 2.74, 2 at 2.82 and 1 at 2.93 Å) and 6 Mg at 2.88 to 3.30 Å", "Mg6": "1 Rh at 2.70 Å, 5 Ag at 2.75 to 2.90 Å and 8 Mg (2 at 2.90 and 6 at 3.32 to 3.45 Å)", "Rh": "10 Mg (8 at 2.66 to 2.78 and 2 at 3.17 Å)", "Ag1": "8 Mg at 2.74 to 2.92 Å, 3 Ag (2 at 3.22 and 1 at 3.30 Å) and 1 Rh at 3.28 Å", "Ag2": "11 Mg at 2.82 to 3.26 Å and 1 Ag at 3.30 Å", "Ag3": "9 Mg at 2.75 to 3.30 Å, 4 Ag (2 at 3.22 and 2 at 3.33 Å) and 1 Rh at 3.33 Å"}, "shortest_distances_of_other_pairs_Å": {"Rh–Rh": 3.48}, "lowest_mixture_of_other_formulas": [{"formula": "MgAg", "space_group": "Pm-3m", "share_of_atoms": 0.6, "formation_energy_eV_per_atom": -0.211, "structure_is_from": "the Materials Project"}, {"formula": "Mg2Rh", "space_group": "I4/mmm", "share_of_atoms": 0.23, "formation_energy_eV_per_atom": -0.429, "structure_is_from": "the Materials Project"}, {"formula": "Mg44Rh7", "space_group": "F-43m", "share_of_atoms": 0.17, "formation_energy_eV_per_atom": -0.228, "structure_is_from": "the Materials Project"}], "energy_above_that_mixture_meV_per_atom": 26}, "structure": {"cell": {"a": 8.066, "b": 4.641, "c": 9.936, "beta": 105.99}, "sites": [["Mg", "2e", 0.0386, 0.25, 0.4036], ["Mg", "2e", 0.2749, 0.25, 0.9969], ["Mg", "2e", 0.3554, 0.25, 0.2973], ["Mg", "2e", 0.4334, 0.25, 0.6103], ["Mg", "2e", 0.6421, 0.25, 0.1773], ["Mg", "2e", 0.8525, 0.25, 0.8149], ["Rh", "2e", 0.5537, 0.25, 0.8884], ["Ag", "2e", 0.1463, 0.25, 0.7076], ["Ag", "2e", 0.7433, 0.25, 0.5114], ["Ag", "2e", 0.9513, 0.25, 0.103]], "relaxed_in": "r²SCAN", "before_relaxation": {"source": "a calculated one from the Alexandria database", "space_group": "P2_1/m", "cell": {"a": 8.038, "b": 4.71, "c": 10.139, "beta": 107.12}, "sites": [["Mg", "2e", 0.0368, 0.25, 0.4049], ["Mg", "2e", 0.2736, 0.25, 0.9976], ["Mg", "2e", 0.3547, 0.25, 0.298], ["Mg", "2e", 0.4313, 0.25, 0.6114], ["Mg", "2e", 0.6418, 0.25, 0.1761], ["Mg", "2e", 0.8519, 0.25, 0.8184], ["Rh", "2e", 0.5525, 0.25, 0.8881], ["Ag", "2e", 0.1443, 0.25, 0.7094], ["Ag", "2e", 0.7431, 0.25, 0.5161], ["Ag", "2e", 0.9531, 0.25, 0.1057]]}}, "notes_on_the_results": {"notes": ["No lower state came from starting with parallel or opposed spins."]}, "run_times": {"relaxation_and_ground_state": ["The learned potential PET-MAD, first guess at the structure, which DFT may not use (20 atoms): 18 s on 4 vCPUs (AMD EPYC).", "r²SCAN single point (20 atoms, 32 k-points, spin-polarised): 43 s on 4 vCPUs (Intel Xeon).", "r²SCAN single point, 12 runs: from 6 s (20 atoms, 96 k-points, light settings) to 42 s (40 atoms, 48 k-points, spin-polarised, light settings) on 16 vCPUs, summing to 4.1 min.", "r²SCAN relaxation, 2 runs (20 atoms, 5 steps): 15 s (120 k-points) and 64 s (240 k-points) on 16 vCPUs.", "r²SCAN single point with band energies (20 atoms, 120 k-points, bands at 193 k-points): 23 s on 16 vCPUs (AMD EPYC).", "Together these used 97 vCPU-minutes."]}}